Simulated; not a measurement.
{"title": "AsH₂C(CH₃)₃(g) + Cl* → AsHC(CH₃)₃* + HCl(g), at a surface In atom on InAs(110)", "sort": "exchange with a surface group", "process": "epitaxy on InAs from the vapour, or its doping, pretreatment or contamination", "equation": "AsH₂C(CH₃)₃(g) + Cl* → AsHC(CH₃)₃* + HCl(g)", "surface": "InAs(110): unreconstructed, and the face of cleavage rather than the usual one of growth. It is clean but for the reacting site. The site is two bonded surface atoms (In and As), of which the first bears Cl and the second H. The step takes place at the first of those two atoms. In the equation, * marks a group on the surface.", "molecules": ["tert-butylarsine"], "series": [{"series": "exchange with a surface group, as the reaction changes (crystal: InAs; face: (110); cover of the other sites: none; other atom's group: H; at a surface In atom)", "what_changes": "the reaction", "here": "AsH₂C(CH₃)₃(g) + Cl* → AsHC(CH₃)₃* + HCl(g)"}, {"series": "exchange with a surface group, as the crystal changes (reaction: AsH₂C(CH₃)₃(g) + Cl* → AsHC(CH₃)₃* + HCl(g); face: (110); cover of the other sites: none; other atom's group: H)", "what_changes": "the crystal", "here": "InAs, at a surface In atom"}], "method": {"slab": "The slab has 5 atomic layers, and was built at the bulk's r²SCAN+rVV10 lattice constants. Its lowest layer is held, as is the underside's ending of H. The top's reconstruction and cover were chosen, and weren't tested against others. For this record DFT relaxed all but the 24 held atoms of the slab's 74 (In₃₀As₃₀H₁₃Cl), in a periodic cell of 12.90 by 12.17 Å at 90° (1.57 nm²) that is 27.5 Å high.", "dft": "Plane-wave PAW DFT in our DFT code, with a cutoff of 510 eV (around which the plane waves fade out), a 2×2 mesh of k-points shifted from Γ by 0.5 and 0.5 of a step, Gaussian smearing of 0.02 eV and a dipole correction. Each gas is one molecule in a box, at the same cutoff. Structures were converged on r²SCAN+rVV10's own forces, to 0.03 eV/Å unless a doubt says otherwise, by our optimiser, in which a learned potential only chooses the next point. Each energy is then a single point with a search for lower electronic states, magnetic ones included. The values in HSE06-D3(BJ), rev-vdW-DF2, RPBE and ωB97M-V are such single points on r²SCAN+rVV10's structures, and not those methods' own minima or saddles. RPBE has no dispersion term, so can put a state that dispersion binds, as it does a large adsorbed molecule, far too high.", "search": "Paths were searched with the potential PET-MAD (PET-MAD-S 1.6, learned from r²SCAN without spin), with D3(BJ) added. From 3 choices of reacting atoms it relaxed 80 poses with the bonds half made, tried to climb from 15 of them to saddles, and drove the bonds from 10 other starts, and found 8 paths, repeats included. A first search, which drew the gas to the group's own site, gave a higher path. This one drew it to the bare atoms beside that site. One of the lowest paths was then tried in DFT. A lower path, or another reaction altogether, may exist. Any barrier between the gas and the path's start wasn't searched for in DFT.", "zero_point_terms": "They are harmonic, from the vibrations of 13 atoms at and around the reacting bonds, with all the others held. Each is for r²SCAN+rVV10's own states, and needn't suit a method whose value is between others. None is given for a value whose free molecule isn't wholly among those atoms.", "warnings": "The optimiser's points go through the program's interface for dynamics, which can warn of a trajectory's energy whenever the search jumps to an unrelated structure. A real change of electronic state at a given structure shows against its single point, and is then listed as a doubt."}, "known_errors": ["This sort of step hasn't been checked against measurements. Where 17 of our saddles' energies from the gas were set against experiments, mostly for small molecules on silicon and metals, r²SCAN+rVV10 was off by 0.38 eV on average (70% of their mean size), and too low in 16. On the same structures the error was 0.30 eV (55%) in rev-vdW-DF2, 0.28 eV (51%) in RPBE.", "In 94 random steps of this kind, a second search with two to four times the tries found a path more than 0.1 eV lower, or one with no barrier, in 6, where barriers averaged 1.0 eV. Six slower ones hadn't ended, and neither search can find a mechanism that wasn't among its routes.", "On our structures, mostly of non-metals, VASP's single points repeated 133 of r²SCAN+rVV10's barriers to 0.008 eV on average (1% of their mean size), and 159 reaction energies to 0.012 eV (1%). A finer k-mesh moved such values by under 0.01 eV on average (under 1%), and by 0.17 eV at most.", "Energies are electronic ones, extrapolated to no smearing, with no zero-point, thermal or entropy terms and no spin–orbit coupling. They hold for this slab and coverage, and the slab's size wasn't varied for this case."], "reacting_bonds": {"site_and_mechanism": "the molecule's H atom bonds to the surface group's Cl atom, and the rest of the molecule stays on the surface", "bonds_to_form": ["H89–Cl74"], "bonds_to_break": ["As75–H89"], "pairs_that_the_search_drew_together": ["As75–In7"], "bonds_free_to_break_or_stay": ["In8–Cl74"]}, "outcome": "No saddle was found. The atoms were dragged into the product's bonding, and fell out of it when they were let go. So as far as it was followed, the step needs only the rise to the products apart. The rest of the way to the gas wasn't calculated.", "values": [{"quantity": "rise with no saddle", "definition": "The energy of the products apart less that of the adsorbed complex. r²SCAN+rVV10 found no saddle on the way. The other methods didn't test for one.", "eV": {"r²SCAN+rVV10": 1.68, "HSE06-D3(BJ)": 1.73, "rev-vdW-DF2": 1.43, "RPBE": 1.05, "ωB97M-V": 1.72}, "agreement": "The slab's 4 methods with dispersion span 0.30 eV, or 18% of r²SCAN+rVV10's value.", "zero_point_term_to_add_eV": {"r²SCAN+rVV10": -0.07}}, {"quantity": "adsorption energy", "definition": "The energy of the adsorbed complex less that of the reactants apart. It's negative where the gas binds, before it reacts. Only places near the reacting sites were searched.", "eV": {"r²SCAN+rVV10": -1.17, "HSE06-D3(BJ)": -1.41, "rev-vdW-DF2": -0.96, "RPBE": -0.24, "ωB97M-V": -1.23}, "agreement": "The slab's 4 methods with dispersion agree on the sign, and span 0.45 eV, or 38% of r²SCAN+rVV10's value. RPBE, without dispersion, has the same sign as r²SCAN+rVV10."}, {"quantity": "reaction energy", "definition": "The energy of the products apart less that of the reactants apart. It's negative where the step releases energy. The surface after was relaxed from this path's end, and may not be in its lowest form.", "eV": {"r²SCAN+rVV10": 0.51, "HSE06-D3(BJ)": 0.32, "rev-vdW-DF2": 0.47, "RPBE": 0.81, "ωB97M-V": 0.49}, "agreement": "The slab's 4 methods with dispersion agree on the sign, and span 0.19 eV, or 37% of r²SCAN+rVV10's value. RPBE, without dispersion, has the same sign as r²SCAN+rVV10."}, {"quantity": "reaction energy to the lowest product found", "definition": "The same equation's energy, to the lowest product of a separate search over sites and conformers, which a learned potential proposed and DFT relaxed. This case's series take this value. In it In7 is bonded to As75, As6, As19 and As4; In8 is bonded to As5, As20 and As4; As75 is bonded to H90, C76 and In7.", "eV": {"r²SCAN+rVV10": 0.42, "HSE06-D3(BJ)": 0.22, "rev-vdW-DF2": 0.36, "RPBE": 0.71, "ωB97M-V": 0.39}, "agreement": "The slab's 4 methods with dispersion agree on the sign, and span 0.20 eV, or 48% of r²SCAN+rVV10's value. RPBE, without dispersion, has the same sign as r²SCAN+rVV10."}], "states": {"about": "All of these are r²SCAN+rVV10's, unless a key names another method. An atom's number is its place in the cell, and a bonded neighbour is any atom within about 1.3 times the sum of the covalent radii, which at a saddle can be a mere contact. Energies count from the surface before the step, with any arriving gas far away. Stiff vibrations are the harmonic ones above 1300 cm⁻¹, of the atoms around the reacting bonds alone. A slab's gap and edges are those of the whole thin slab at its k-points, surface states and underside included, so they aren't the material's own. Those points omit Γ, so they can overstate even the slab's gap, and serve only to compare states. Where a molecule has no bound empty level, its LUMO is a state of its box. The dipole is the whole cell's, and is positive where its positive end is on top.", "in_order": [{"state": "the surface before the step", "is": "a minimum", "lengths_Å": {"In8–Cl74": 2.39}, "stiff_vibrations_per_cm": [2186], "bonded_neighbours_Å": {"In7": "As6 2.56, As19 2.58, As4 2.63", "In8": "Cl74 2.39, As5 2.61, As20 2.63, As4 2.73", "Cl74": "In8 2.39"}, "bader_charges_e": {"In7": 0.77, "In8": 1.03, "Cl74": -0.65}, "gap_eV": {"r²SCAN+rVV10": 1.83, "HSE06-D3(BJ)": 2.19}, "band_edges_from_the_vacuum_eV": {"r²SCAN+rVV10": {"highest_filled": -5.65, "lowest_empty": -3.82}, "HSE06-D3(BJ)": {"highest_filled": -5.82, "lowest_empty": -3.63}}, "dipole_e_Å": -0.14}, {"state": "the arriving gas", "is": "a molecule of AsC₄H₁₁", "lengths_Å": {"As75–H89": 1.52}, "stiff_vibrations_per_cm": [2159, 2173], "bonded_neighbours_Å": {"As75": "H90 1.52, H89 1.52, C76 2.01", "H89": "As75 1.52"}, "bader_charges_e": {"As75": 0.73, "H89": -0.27}, "homo_lumo_gap_eV": {"r²SCAN+rVV10": 5.76, "HSE06-D3(BJ)": 5.99}}, {"state": "the adsorbed complex", "is": "a minimum off the path, the lowest that was found with the gas whole, which may lie at another site", "energy_eV": -1.17, "lengths_Å": {"As75–H89": 1.51, "As75–In7": 2.75, "H90–Cl74": 2.66}, "stiff_vibrations_per_cm": [2184, 2215, 2248], "bonded_neighbours_Å": {"In7": "As6 2.60, As19 2.60, As4 2.67, As75 2.75", "Cl74": "In8 2.42", "As75": "H90 1.50, H89 1.51, C76 1.99, In7 2.75", "H89": "As75 1.51", "H90": "As75 1.50"}, "bader_charges_e": {"In7": 0.81, "Cl74": -0.67, "As75": 0.66, "H89": -0.21, "H90": -0.16, "sum over the atoms from the gas": 0.2}, "gap_eV": {"r²SCAN+rVV10": 1.86, "HSE06-D3(BJ)": 2.21}, "dipole_e_Å": 0.54}, {"state": "the path's start", "is": "a minimum", "energy_eV": -1.06, "lengths_Å": {"H89–Cl74": 2.56, "As75–H89": 1.51, "As75–In7": 2.77, "In8–Cl74": 2.42}}, {"state": "the path's end", "is": "no minimum, but the point to which the atoms were dragged", "energy_eV": 0.48, "lengths_Å": {"H89–Cl74": 1.28, "As75–H89": 5.34, "As75–In7": 2.63, "In8–Cl74": 7.5}}, {"state": "the surface after the step", "is": "a minimum", "lengths_Å": {"As75–In7": 2.63}, "stiff_vibrations_per_cm": [2118, 2181], "bonded_neighbours_Å": {"In7": "As75 2.63, As6 2.64, As19 2.66, As4 2.77", "In8": "As5 2.57, As20 2.58, As4 2.62", "As75": "H90 1.53, C76 2.02, In7 2.63"}, "bader_charges_e": {"In7": 0.78, "In8": 0.76, "As75": 0.26}, "gap_eV": {"r²SCAN+rVV10": 1.82, "HSE06-D3(BJ)": 2.18}, "band_edges_from_the_vacuum_eV": {"r²SCAN+rVV10": {"highest_filled": -5.2, "lowest_empty": -3.37}, "HSE06-D3(BJ)": {"highest_filled": -5.38, "lowest_empty": -3.2}}, "dipole_e_Å": 0.25}, {"state": "the leaving gas", "is": "a molecule of HCl", "lengths_Å": {"H89–Cl74": 1.28}, "stiff_vibrations_per_cm": [2971], "bonded_neighbours_Å": {"Cl74": "H89 1.28", "H89": "Cl74 1.28"}, "bader_charges_e": {"Cl74": -0.29, "H89": 0.29}, "homo_lumo_gap_eV": {"r²SCAN+rVV10": 7.77, "HSE06-D3(BJ)": 8.29}}]}, "structures": {"about": "Positions in Å of the reacting groups and the atoms that hold them, with the vacuum along +z. The slab is periodic in its plane, so two bonded atoms may be printed a cell apart. The minima and saddles are r²SCAN+rVV10's.", "the path's start": "As4 2.19 4.60 15.81; As5 6.49 4.19 16.32; As6 -2.16 4.23 16.31; In7 -0.19 5.82 15.79; In8 4.56 5.90 15.95; As19 0.00 7.54 13.84; As20 4.32 7.49 13.87; Cl74 4.40 7.33 17.90; As75 0.46 6.87 18.26; C76 -0.49 7.93 19.66; C77 -1.98 7.66 19.49; H78 -2.54 8.20 20.26; H79 -2.34 8.02 18.52; H80 -2.22 6.60 19.58; C81 0.00 7.46 21.03; H82 -0.48 8.07 21.80; H83 -0.26 6.42 21.22; H84 1.08 7.58 21.13; C85 -0.16 9.40 19.44; H86 -0.70 10.00 20.17; H87 0.91 9.59 19.56; H88 -0.46 9.73 18.45; H89 1.89 7.35 18.36; H90 0.66 5.58 19.01", "the surface after the step": "As4 2.10 4.55 15.79; As5 6.49 4.22 16.31; As6 -2.15 4.26 16.35; In7 -0.20 6.04 16.20; In8 4.48 5.62 15.54; As19 -0.02 7.45 13.94; As20 4.30 7.55 13.83; As75 1.01 6.97 18.34; C76 -0.39 7.76 19.58; C77 -1.80 7.32 19.23; H78 -2.51 7.75 19.96; H79 -2.10 7.68 18.24; H80 -1.91 6.24 19.25; C81 -0.02 7.30 20.99; H82 -0.67 7.79 21.71; H83 -0.14 6.22 21.10; H84 1.01 7.55 21.24; C85 -0.25 9.27 19.47; H86 -0.95 9.76 20.16; H87 0.76 9.60 19.73; H88 -0.47 9.62 18.47; H90 0.86 5.55 18.88"}, "notes_on_the_results": {"doubts": ["In its lowest product the fragment is on a neighbouring In atom, and the group's own site is bare, so the reaction energy includes any difference between those sites."]}, "run_times": ["relaxations with the learned potential PET-MAD and D3(BJ) (74 atoms): 35 s on 8 vCPUs (AMD EPYC).", "search for the step's paths with the learned potential PET-MAD and D3(BJ), 2 runs (90 atoms): 1,629 to 1,881 s each on 16 vCPUs (AMD EPYC, Intel Xeon).", "r²SCAN+rVV10 relaxation in our DFT code, with the learned potential PET-MAD choosing the steps, 17 runs (74 to 90 atoms): 79 to 522 s each on 16 vCPUs (AMD EPYC, Intel Xeon).", "r²SCAN+rVV10 single point in our DFT code, with a search for lower electronic states, 21 runs (74 to 90 atoms): 156 to 512 s each on 16 vCPUs (AMD EPYC, AMD EPYC 9755, Intel Xeon, Intel Xeon 6975P-C).", "r²SCAN+rVV10 relaxation of a molecule in our DFT code, with the learned potential PET-MAD choosing the steps, 3 runs (2 to 16 atoms): 16 to 36 s each on 8 vCPUs (AMD EPYC, Intel Xeon).", "r²SCAN+rVV10 single point of a molecule in our DFT code, with a search for lower electronic states, 3 runs (2 to 16 atoms): 17 to 24 s each on 8 vCPUs (AMD EPYC, Intel Xeon).", "r²SCAN+rVV10 search for saddles and their ends in our DFT code, with the learned potential PET-MAD choosing the steps, 2 runs (90 atoms): 1,309 to 5,046 s each on 16 vCPUs (AMD EPYC).", "rev-vdW-DF2 single point of a molecule in our DFT code, with a search for lower electronic states, 3 runs (2 to 16 atoms): 18 to 35 s each on 8 vCPUs (AMD EPYC, Intel Xeon).", "RPBE single point of a molecule in our DFT code, with a search for lower electronic states, 3 runs (2 to 16 atoms): 12 to 20 s each on 8 vCPUs (AMD EPYC, Intel Xeon).", "HSE06-D3(BJ) single point of a molecule in our DFT code, with a search for lower electronic states, 3 runs (2 to 16 atoms): 9 to 27 s each on 8 vCPUs (AMD EPYC, Intel Xeon).", "ωB97M-V single point of a molecule in our DFT code, with a search for lower electronic states, 3 runs (2 to 16 atoms): 45 to 87 s each on 8 vCPUs (AMD EPYC, Intel Xeon).", "rev-vdW-DF2 single point in our DFT code, with a search for lower electronic states, 3 runs (74 to 88 atoms): 146 to 186 s each on 16 vCPUs (AMD EPYC 9755, Intel Xeon, Intel Xeon 6975P-C).", "RPBE single point in our DFT code, with a search for lower electronic states, 3 runs (74 to 88 atoms): 115 to 162 s each on 16 vCPUs (AMD EPYC, Intel Xeon, Intel Xeon 6975P-C).", "HSE06-D3(BJ) single point in our DFT code, with a search for lower electronic states, 3 runs (74 to 88 atoms): 28 to 29 s each on one H100.", "ωB97M-V single point in our DFT code, with a search for lower electronic states, 3 runs (74 to 88 atoms): 80 to 98 s each on one H100.", "rev-vdW-DF2 single points on 2 structures in our DFT code, with a search for lower electronic states, 2 runs (90 atoms): 421 to 796 s each on 16 vCPUs (AMD EPYC 9755, Intel Xeon).", "RPBE single points on 2 structures in our DFT code, with a search for lower electronic states, 2 runs (90 atoms): 298 to 342 s each on 16 vCPUs (Intel Xeon).", "HSE06-D3(BJ) single points on 2 structures in our DFT code, with a search for lower electronic states, 2 runs (90 atoms): 54 to 62 s each on one H100.", "ωB97M-V single points on 2 structures in our DFT code, with a search for lower electronic states, 2 runs (90 atoms): 175 to 199 s each on one H100.", "r²SCAN+rVV10 force constants by finite differences in our DFT code, 6 runs (74 to 90 atoms): 1,215 to 2,258 s each on 16 vCPUs (Intel Xeon, Intel Xeon 6975P-C).", "r²SCAN+rVV10 force constants by finite differences in our DFT code, 3 runs (2 to 16 atoms): 30 to 75 s each on 8 vCPUs (AMD EPYC, Intel Xeon).", "search for the lowest product with the learned potential PET-MAD and D3(BJ) (90 atoms): 376 s on 16 vCPUs (AMD EPYC)."]}